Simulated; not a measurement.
{"property": "the formation energy and dipole of a step, from a vicinal face", "crystal": "WSi₂, in the C11b structure", "terrace": "(110)", "step": "the step along [1-11]", "vicinal_face": "(2 1 -1)", "PBEsol_sizes_ang": {"terraces' width": 5.88, "step's period": 4.52, "step's height": 2.27}, "series": ["The step along [1-11] on WSi₂(110), by the terraces' width", "The step along [1-11] between (110) terraces, on the (2 1 -1) faces of C11b crystals, by the crystal"], "method": "Plane-wave PAW DFT in VASP 6.6.1, in r²SCAN+rVV10, PBEsol, RPBE and LDA, with the datasets Si and W_sv (made for PBE), a cutoff of 400 eV and 0.3 eV of first-order Methfessel–Paxton smearing, from which the energies are extrapolated to none. In rVV10, b is 11.95. PBEsol relaxed the atoms, keeping their symmetry, until no force passed 0.010 eV/Å, with rough real-space projectors and 28 k-points in the whole zone. Each method's energy is a single point on that structure, stretched to the method's own bulk lattice, on 132 k-points in PBEsol and as dense a mesh in the others. Each slab's energy includes a small correction for the truncation of its Ewald sum. The runs have no spin. There is no spin–orbit, zero-point or thermal term. No reconstruction was tried, though some real faces and edges have one.", "definitions": "A vicinal face is a regular staircase of terraces and steps, each one layer high. The step's energy is the face's energy less that of its terraces, for each period or length of step, so it includes the steps' interaction at this spacing. The terraces' part is read from a straight line through the energies of relaxed flat slabs of 4 to 11 layers, whose single points have 625 k-points, at as many W atoms for the area projected on the terrace. That fit, and the mean that gives the terrace's work function, weight the thicker slabs more. The edge can end at different rows of atoms, and 3 such endings are given, from the lowest in PBEsol up. No edge with partly filled rows or swapped atoms was tried. An edge with more or less Si has an energy that depends on the chemical potentials. It's given midway between the limits that the pure elements set at 0 K, and at each limit, though other compounds may narrow that range. The dipole is the fall in the work function from the flat terrace's, times the face's area for each period of step and the vacuum's permittivity, and is positive with its positive end outward. Each slab was cut from the bulk crystal with a centre of inversion, so that its two faces are alike, and no atom is held. Lengths are in Å, and atoms are listed from the outermost in. Neighbours are those within 3.13 Å as cut. An atom's move and the mean change in its distances to them are from the slab as cut. Its d centre is the mean energy of its filled d states, relative to the Fermi level.", "known_errors": "This method missed our check against 13 measured step energies, some of which are free energies at high temperature. r²SCAN+rVV10's median error was 17% (PBEsol 11%, LDA 14%, RPBE 41%), within our mark of 20%, but only 61% of clearly different pairs came in the right order, where we asked for 80%. Its eight values on Cu, Ag, Pt and Pb were all within 20%, and two on TiN(100) within 31%. On Nb(110) it was five times the measured value, whose surface probably held oxygen. Its dipoles were 28% under the measured one on Cu(111), and 76% under on Pt(111). In PBEsol tests, steps' energies on Cu(111), Cu(100), Ru(0001), Mo(110) and Ir(111) stayed within ±1.5% in slabs 16 to 24 Å thick. Al's were up to 17% higher at 18 Å than at 24 Å with a denser k-mesh and wider smearing, and their dipoles were up to 3.5 times as large, or of the other sign. From 24 to 36 Å, four of Al's then stayed within ±3%, though their dipoles still moved by 10 to 28%. One on Ir(110) varied by ±9% from 18 to 30 Å, one on Pb(100) by ±10% from 18 to 24 Å, and one on Pb(111) by ±13% from 18 to 36 Å. On wide terraces of Cu and Ag, a k-mesh 1.7 times as dense each way moved them by 1 to 3%. Relaxing in each method moved those on Cu, Ru, Mo and TiN(100) by at most 0.5%. None of 13 steps found a lower structure when shaken in a cell twice as long.", "endings": [{"ending": "the first, in which the atom with fewest neighbours is Si, with 5, and each period has no excess of either element", "step_energy_meV_per_period": {"r²SCAN+rVV10": 392, "PBEsol": 440, "RPBE": 278, "LDA": 452}, "step_energy_meV_per_ang": {"r²SCAN+rVV10": 86.9, "PBEsol": 97.3, "RPBE": 60.9, "LDA": 100.5}, "agreement": "The methods agree on its sign, and their range is 45% of their mean.", "changes_in_PBEsol's_energy_per_period_in_numerical_checks": {"a slab about 13 Å thick in place of 18": "+16 meV (4%)", "a k-mesh about 1.25 times as coarse each way": "+0 meV (0%)", "the two flat slabs of the nearest thicknesses in place of the line through all": "-8 meV (2%)"}, "trial_with_spin": "In r²SCAN+rVV10, on the relaxation's k-mesh and begun with 1 μB on each transition-metal atom, the thinner slab kept no moment over 0.05 μB.", "vicinal_face's_surface_energy_J_per_m2": {"r²SCAN+rVV10": 2.752, "PBEsol": 2.633, "RPBE": 2.142, "LDA": 2.694}, "vicinal_face's_work_function_eV": {"r²SCAN+rVV10": 4.65, "PBEsol": 4.62, "RPBE": 4.45, "LDA": 4.79}, "step_dipole_debye_per_period": {"r²SCAN+rVV10": -0.269, "PBEsol": -0.185, "RPBE": -0.217, "LDA": -0.175}, "change_in_PBEsol's_dipole_on_the_thinner_slab": "+0.001 debye (0%)", "in_PBEsol": {"missing_neighbours_per_period_beyond_the_terraces'": 4.0, "fall_in_the_step's_energy_by_relaxation_meV_per_period": 83, "slab": {"face": "(2 1 -1)", "atoms": {"Si": 24, "W": 12}, "thickness_in_the_terrace's_layers": 8.0, "cell_ang": [[4.519, 0.0, 0.0], [-1.11, 6.303, 0.0], [0.0, 0.0, 28.4]], "upper_face's_atoms_that_lack_neighbours": ["Si at 2.23 2.26 22.36; 5 neighbours; moved by -0.05 -0.17 -0.06; bonds -2.2%", "W at -0.05 1.25 21.80; 7 neighbours; moved by -0.06 +0.03 -0.15; bonds -2.4%; d centre -2.34 eV", "Si at 1.15 6.26 21.46; 8 neighbours; moved by -0.01 -0.04 -0.02; bonds -0.9%", "Si at 3.37 5.12 21.03; 8 neighbours; moved by -0.05 +0.04 +0.02; bonds -0.2%", "W at 1.14 3.85 20.51; 9 neighbours; moved by +0.00 +0.00 -0.03; bonds -0.2%; d centre -2.67 eV"]}}}, {"ending": "the second, in which the atom with fewest neighbours is Si, with 5, and each period has 1 more Si atom than the crystal and its terraces would have", "step_energy_meV_per_period": {"r²SCAN+rVV10": 605, "PBEsol": 517, "RPBE": 445, "LDA": 541}, "step_energy_meV_per_ang": {"r²SCAN+rVV10": 134.0, "PBEsol": 114.5, "RPBE": 97.4, "LDA": 120.1}, "agreement": "The methods agree on its sign, and their range is 30% of their mean.", "step_energy_at_the_W-rich_limit_meV_per_period": {"r²SCAN+rVV10": 851, "PBEsol": 853, "RPBE": 676, "LDA": 865}, "step_energy_at_the_Si-rich_limit_meV_per_period": {"r²SCAN+rVV10": 358, "PBEsol": 182, "RPBE": 213, "LDA": 217}, "changes_in_PBEsol's_energy_per_period_in_numerical_checks": {"a slab about 13 Å thick in place of 18": "+17 meV (3%)", "a k-mesh about 1.25 times as coarse each way": "+0 meV (0%)", "the two flat slabs of the nearest thicknesses in place of the line through all": "-10 meV (2%)"}, "trial_with_spin": "In r²SCAN+rVV10, on the relaxation's k-mesh and begun with 1 μB on each transition-metal atom, the thinner slab kept no moment over 0.05 μB.", "vicinal_face's_surface_energy_J_per_m2": {"r²SCAN+rVV10": 2.872, "PBEsol": 2.677, "RPBE": 2.234, "LDA": 2.745}, "vicinal_face's_work_function_eV": {"r²SCAN+rVV10": 5.18, "PBEsol": 5.08, "RPBE": 4.94, "LDA": 5.22}, "step_dipole_debye_per_period": {"r²SCAN+rVV10": -0.667, "PBEsol": -0.528, "RPBE": -0.594, "LDA": -0.502}, "change_in_PBEsol's_dipole_on_the_thinner_slab": "-0.005 debye (1%)", "in_PBEsol": {"missing_neighbours_per_period_beyond_the_terraces'": 4.0, "fall_in_the_step's_energy_by_relaxation_meV_per_period": 116, "slab": {"face": "(2 1 -1)", "atoms": {"Si": 24, "W": 11}, "thickness_in_the_terrace's_layers": 7.3, "cell_ang": [[4.519, 0.0, 0.0], [-1.11, 6.303, 0.0], [0.0, 0.0, 28.0]], "upper_face's_atoms_that_lack_neighbours": ["Si at 1.31 1.72 22.11; 5 neighbours; moved by +0.16 -0.11 +0.12; bonds +1.6%", "Si at 3.35 0.56 21.48; 7 neighbours; moved by -0.05 -0.04 -0.04; bonds -0.2%", "W at -0.02 5.70 20.89; 8 neighbours; moved by -0.04 +0.01 -0.16; bonds -1.7%; d centre -2.45 eV", "Si at 2.28 4.44 20.56; 8 neighbours; moved by +0.00 -0.02 -0.02; bonds -0.5%", "Si at -0.01 3.25 20.27; 9 neighbours; moved by -0.03 +0.00 +0.16; bonds +1.5%"]}}}, {"ending": "the third, in which the atom with fewest neighbours is W, with 5, and each period has 1 fewer Si atom than the crystal and its terraces would have", "step_energy_meV_per_period": {"r²SCAN+rVV10": 1897, "PBEsol": 1955, "RPBE": 1647, "LDA": 1976}, "step_energy_meV_per_ang": {"r²SCAN+rVV10": 420.5, "PBEsol": 432.6, "RPBE": 360.8, "LDA": 438.8}, "agreement": "The methods agree on its sign, and their range is 18% of their mean.", "step_energy_at_the_W-rich_limit_meV_per_period": {"r²SCAN+rVV10": 1650, "PBEsol": 1620, "RPBE": 1416, "LDA": 1652}, "step_energy_at_the_Si-rich_limit_meV_per_period": {"r²SCAN+rVV10": 2144, "PBEsol": 2290, "RPBE": 1878, "LDA": 2300}, "changes_in_PBEsol's_energy_per_period_in_numerical_checks": {"a slab about 13 Å thick in place of 18": "+14 meV (1%)", "a k-mesh about 1.25 times as coarse each way": "+0 meV (0%)", "the two flat slabs of the nearest thicknesses in place of the line through all": "-4 meV (0%)"}, "trial_with_spin": "In r²SCAN+rVV10, on the relaxation's k-mesh and begun with 1 μB on each transition-metal atom, the thinner slab kept no moment over 0.05 μB.", "vicinal_face's_surface_energy_J_per_m2": {"r²SCAN+rVV10": 3.6, "PBEsol": 3.485, "RPBE": 2.896, "LDA": 3.558}, "vicinal_face's_work_function_eV": {"r²SCAN+rVV10": 3.8, "PBEsol": 3.85, "RPBE": 3.64, "LDA": 4.07}, "step_dipole_debye_per_period": {"r²SCAN+rVV10": 0.377, "PBEsol": 0.398, "RPBE": 0.412, "LDA": 0.367}, "change_in_PBEsol's_dipole_on_the_thinner_slab": "-0.028 debye (7%)", "in_PBEsol": {"missing_neighbours_per_period_beyond_the_terraces'": 4.0, "fall_in_the_step's_energy_by_relaxation_meV_per_period": 203, "slab": {"face": "(2 1 -1)", "atoms": {"W": 13, "Si": 24}, "thickness_in_the_terrace's_layers": 8.7, "cell_ang": [[4.519, 0.0, 0.0], [-1.11, 6.303, 0.0], [0.0, 0.0, 28.9]], "upper_face's_atoms_that_lack_neighbours": ["W at 3.40 3.05 22.71; 5 neighbours; moved by -0.01 +0.00 -0.20; bonds -3.8%; d centre -2.06 eV", "Si at 1.13 1.86 22.42; 7 neighbours; moved by -0.01 +0.03 -0.02; bonds -0.3%", "Si at 3.37 0.62 21.98; 8 neighbours; moved by -0.03 +0.01 +0.01; bonds -0.2%", "W at 0.01 5.71 21.43; 8 neighbours; moved by -0.01 +0.02 -0.07; bonds -0.9%; d centre -2.42 eV", "Si at 2.24 4.49 21.10; 9 neighbours; moved by -0.05 +0.02 +0.07; bonds -0.2%"]}}}], "terrace's_surface_energy_J_per_m2": {"r²SCAN+rVV10": 2.713, "PBEsol": 2.556, "RPBE": 2.132, "LDA": 2.613}, "terrace's_work_function_eV": {"r²SCAN+rVV10": 4.3, "PBEsol": 4.38, "RPBE": 4.17, "LDA": 4.56}, "crystal's_formation_energy_eV_per_formula_unit": {"r²SCAN+rVV10": -0.99, "PBEsol": -1.34, "RPBE": -0.92, "LDA": -1.3}, "bulk_lattices_ang": {"r²SCAN+rVV10": {"a": 3.209, "c": 7.799}, "PBEsol": {"a": 3.204, "c": 7.819}, "RPBE": {"a": 3.242, "c": 7.893}, "LDA": {"a": 3.194, "c": 7.792}}, "run_times": ["r²SCAN+rVV10 fit of a bulk lattice, in VASP, 3 runs (1 to 3 atoms): 93 to 1,597 s each on 16 vCPUs (AMD EPYC, Intel Xeon).", "PBEsol fit of a bulk lattice, in VASP, 3 runs (1 to 3 atoms): 35 to 336 s each on 16 vCPUs (AMD EPYC).", "RPBE fit of a bulk lattice, in VASP, 3 runs (1 to 3 atoms): 32 to 430 s each on 16 vCPUs (AMD EPYC).", "LDA fit of a bulk lattice, in VASP, 3 runs (1 to 3 atoms): 31 to 586 s each on 16 vCPUs (AMD EPYC, Intel Xeon).", "PBEsol relaxation of a slab, in VASP, 4 runs (33 to 37 atoms): 356 to 1,231 s each on 32 vCPUs (AMD EPYC).", "r²SCAN+rVV10 single point of a slab, in VASP, 4 runs (33 to 37 atoms): 1,347 to 5,245 s each on 32 vCPUs (AMD EPYC).", "PBEsol relaxation of a slab, in VASP, 10 runs (12 to 30 atoms): 366 to 2,693 s each on 16 vCPUs (AMD EPYC).", "r²SCAN+rVV10 single point of a slab, in VASP, 10 runs (12 to 30 atoms): 319 to 8,452 s each on 16 vCPUs (AMD EPYC, Intel Xeon).", "PBEsol single point of a slab, in VASP, 7 runs (33 to 37 atoms): 429 to 1,789 s each on 32 vCPUs (AMD EPYC, Intel Xeon).", "PBEsol single point of a slab, in VASP, 10 runs (12 to 30 atoms): 338 to 1,881 s each on 16 vCPUs (AMD EPYC).", "RPBE single point of a slab, in VASP, 4 runs (33 to 37 atoms): 752 to 1,151 s each on 32 vCPUs (AMD EPYC, Intel Xeon).", "RPBE single point of a slab, in VASP, 7 runs (12 to 30 atoms): 368 to 2,678 s each on 16 vCPUs (AMD EPYC, Intel Xeon).", "LDA single point of a slab, in VASP, 4 runs (33 to 37 atoms): 779 to 1,688 s each on 32 vCPUs (AMD EPYC).", "LDA single point of a slab, in VASP, 7 runs (12 to 30 atoms): 410 to 2,634 s each on 16 vCPUs (AMD EPYC)."]}